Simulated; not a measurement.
{"formula": "Ge4Se3S", "space_group": "P-1", "property": "a dopant's or impurity's charge states, levels and formation energy", "of": {"defect": "interstitial Cl"}, "series": ["Guests between the atoms in Ge4Se3S (P-1)", "Cl between the atoms in different crystals"], "results": {"r²SCAN+rVV10": {"method": {"name": "r²SCAN+rVV10 supercell at one k-point, searched from several starting structures in PBEsol, corrected for its size, and set against HSE06's band edges, with the energies of the states that are stable or nearly so from a larger supercell of 144 atoms at four k-points", "program": "VASP 6.6.1 for the supercells and the alignment of the band edges, and our DFT code for the host's permittivities, gap in HSE06 and competing phases, with our own scripts for the search, the relaxations and the size correction", "known_error": "As it's run here, against 10 measured levels of interstitials (all in Si or Ge), this method was 0.08 eV off on average, or 7% of the gap (18% at worst), where guessing mid-gap is 27% off. Any that it didn't find in the gap (2) count as at its edge. That passed our mark. The tests of the method as it's run here weren't blind: the calculation, and our rules for which values count, were refined after results on those cases had been seen, though nothing was fitted to them. Formation energies were checked only for 8 interstitial 3d metals in Si, and were 0.43 eV (16%) from measured ones on average, and mostly too low.", "formation_energies": "They are VASP's, all lowered by 0.02 eV, which is our DFT code's difference from it on single points at a charge of −1, each with its own elements. That is because VASP's PAW files here are lighter."}, "values": {"host_band_gap_in_HSE06_eV": 1.46, "stable_charges": [1, -1], "transition_levels": [{"charges": "+1/-1", "above_valence_band_eV": 0.59, "below_conduction_band_eV": 0.86}], "formation_energy_with_fermi_level_at_valence_band_top_eV": {"+1": 0.93, "0": 1.67, "-1": 2.12}, "formation_energy_with_fermi_level_in_mid_gap_eV": 1.39, "growth_for_these_energies": {"favours_the_defect": "most", "chemical_potentials_from_elements_at_0_K_eV": {"Cl": -1.44}, "in_equilibrium_with": ["the phases into which the crystal would decompose, in its place", "elemental Ge", "solid GeCl₄ from the Materials Project"]}, "capture_of_a_carrier": {"check_of_the_relaxation_energy": {"method": "r²SCAN+rVV10 in VASP, on its own structures, corrected for each cell's size", "in_the_first_supercell_at_one_k_point_eV": 0.42, "in_144_atoms_with_four_k_points_eV": 0.44}, "charge_before": 0, "captures": "electron", "zero_phonon_line_eV": 1.01, "relaxation_energy_eV": 0.42, "mean_phonon_energy_meV": 21, "huang_rhys_factor": 20.2, "classical_barrier_to_nonradiative_capture_eV": 0.21, "emission_peak_if_radiative_eV": 0.59, "emission_width_at_300_K_eV": 0.35}}, "bader_charges": {"method": "Bader's partition of r²SCAN+rVV10's density in our DFT code, on VASP's structures and spins, in units of e. They are usually much smaller than formal charges.", "by_the_cell's_charge": {"+1": {"guest": -0.59, "nearest_neighbours": [{"element": "Ge", "count": 1, "mean_charge": 1.27, "in_the_perfect_crystal": 0.74}]}, "−1": {"guest": -0.63, "nearest_neighbours": [{"element": "Ge", "count": 1, "mean_charge": 0.84, "in_the_perfect_crystal": 0.74}]}}}, "second_code": {"method": "Our DFT code repeated the stable states in r²SCAN+rVV10 as single points on VASP's structures and spins, with its own PAW files and its own energies of the elements. It then searched each for a lower electronic state, with the spin free and the atoms held. The structures, the band edges, any change in a larger supercell and any hydrogen-like estimate are taken from the first calculation, so those aren't checked.", "levels_above_valence_band": {"(+1/−1)": {"VASP_eV": 0.59, "dft_eV": 0.6, "difference_as_percent_of_the_gap": 0.7}}, "formation_energy_from_the_elements_in_mid_gap": {"VASP_eV": -0.04, "dft_eV": -0.05}, "search_by_charge": {"+1": "It found no state more than 0.05 eV lower.", "−1": "It found no state more than 0.05 eV lower."}}, "g0w0": {"method": "Our DFT code ran G₀W₀ from r²SCAN, without spin–orbit coupling, on the host's own cell, with a k-mesh of 3×3×2, and on the defect's closed shells, with the supercell's 64 sites and one k-point. A closed shell's quasiparticle gives the level with the atoms held, and our own code corrects that for the cell's size, taking its charge as a point. VASP's energy of the relaxation that follows is added where an electron leaves, and subtracted where one arrives. A level that takes several electrons at once is the mean of its steps. These levels weren't converged in the cell's size or checked against measurements, and a d or f level can depend strongly on the functional from which G₀W₀ starts.", "host's_gap_eV": 1.6, "levels": {"(+1/−1)": {"r²SCAN+rVV10's_level_as_percent_of_HSE06's_gap": 41, "G₀W₀'s_level_above_its_valence_band_eV": 0.72, "as_percent_of_its_gap": 45, "steps": [{"from_charge": 1, "to_charge": 0, "G₀W₀'s_level_with_the_atoms_held_eV": 1.45, "r²SCAN+rVV10's_relaxation_energy_eV": 0.5, "change_in_a_larger_supercell_eV": -0.02}, {"from_charge": -1, "to_charge": 0, "G₀W₀'s_level_with_the_atoms_held_eV": 0.25, "r²SCAN+rVV10's_relaxation_energy_eV": 0.31, "change_in_a_larger_supercell_eV": -0.05}]}}}}, "HSE06": {"method": {"name": "HSE06 supercell at one k-point, with the atoms relaxed from where r²SCAN+rVV10 left them after a search in PBEsol, and corrected for its size, with r²SCAN+rVV10's changes of energy in a larger supercell of 144 atoms at four k-points", "program": "Our DFT code, after the semilocal runs in VASP 6.6.1, with our own scripts for the search, the relaxations and the size correction", "known_error": "As it's run here, against 9 measured levels of interstitials (all in Si or Ge), this method was 0.13 eV off on average, or 12% of the gap (28% at worst), where guessing mid-gap is 26% off. Any that it didn't find in the gap (2) count as at its edge. That missed our pass mark, since it lacked over a fifth of the levels. It gave no value for 1 more. The tests of the method as it's run here weren't blind: the calculation, and our rules for which values count, were refined after results on those cases had been seen, though nothing was fitted to them."}, "values": {"host_band_gap_eV": 1.46, "stable_charges": [1, -1], "transition_levels": [{"charges": "+1/-1", "above_valence_band_eV": 0.66, "below_conduction_band_eV": 0.8}]}}, "DD-RSH-CAM": {"method": {"name": "DD-RSH-CAM supercell at one k-point, with the atoms relaxed from where r²SCAN+rVV10 left them after a search in PBEsol, and corrected for its size, with r²SCAN+rVV10's changes of energy in a larger supercell of 144 atoms at four k-points", "program": "Our DFT code, after the semilocal runs in VASP 6.6.1, with our own scripts for the search, the relaxations and the size correction", "known_error": "As it's run here, against 9 measured levels of interstitials (all in Si or Ge), this method was 0.23 eV off on average, or 20% of the gap (54% at worst), and mostly too high, where guessing mid-gap is 26% off. Any that it didn't find in the gap (2) count as at its edge. That missed our pass mark, since it lacked over a fifth of the levels. It gave no value for 1 more. The tests of the method as it's run here weren't blind: the calculation, and our rules for which values count, were refined after results on those cases had been seen, though nothing was fitted to them."}, "values": {"host_band_gap_eV": 1.41, "stable_charges": [1, -1], "transition_levels": [{"charges": "+1/-1", "above_valence_band_eV": 0.66, "below_conduction_band_eV": 0.76}]}}}, "agreement": "The functionals r²SCAN+rVV10, HSE06 and DD-RSH-CAM agree that this defect can turn positive (a donor level) or negative (an acceptor level), and that it is stable at a charge of +1 and −1. A level counts here however deep it is, and needn't dope the crystal. The one level that can be compared is (+1/−1): r²SCAN+rVV10, HSE06 and DD-RSH-CAM put it 40%, 45% and 47% of the way up their gaps, and differ by 7% of the gap. These results aren't independent: the hybrids start from r²SCAN+rVV10's structures and spins, or from each other's, and try no other charge, and r²SCAN+rVV10 takes HSE06's band edges.", "formation_energy_from_the_elements_in_mid_gap": {"about": "The guest comes from its element at 0 K, and any atom that it replaces returns to its own, so no compound limits their chemical potentials. The Fermi level is in the middle of HSE06's gap, and each method has its own lowest charge there. The elements have r²SCAN's structures and magnetic orders in each method, but for weak moments and moves worth under 0.05 eV, and any change that r²SCAN found in a larger supercell is added in each. Unless it's noted otherwise, the r²SCAN and rev-vdW-DF2 values are VASP's, shifted by our DFT code's difference from it on single points in r²SCAN. The HSE06 value comes from the same code and supercells as its levels, with no dispersion forces. The rev-vdW-DF2 value comes from single points in VASP on r²SCAN's structures and spins, at each charge within 0.5 eV of the lowest in r²SCAN. HSE06's and rev-vdW-DF2's formation energies haven't been checked against measurements.", "r²SCAN+rVV10": {"program": "VASP, shifted towards our DFT code", "charge": -1, "energy_eV": -0.05}, "HSE06": {"program": "our DFT code", "charge": -1, "energy_eV": 0.34, "by_charge_with_fermi_level_at_valence_band_top_eV": {"+1": -0.25, "−1": 1.07}}, "rev-vdW-DF2": {"program": "VASP, shifted towards our DFT code", "charge": -1, "energy_eV": -0.12}, "agreement": {"on_the_sign": "they disagree", "spread_eV": 0.46, "spread_as_percent_of_the_mean_size": 271}}, "explaining_quantities": {"about": "These are for the first supercell, and the charges that came out stable, except those whose energy is only an estimate. Each functional relaxes from the last one's structure, and stops once it's predicted to gain under 8 meV more (16 in r²SCAN, after its first step), so distances may be a few hundredths of an Å off its own minimum, or still the last one's. One k-point can split bonds that should be equal, by as much as 6% for a soft centre in a narrow gap, and so a splitting of that size doesn't show a real distortion. A guest's move off its site may be false too. Orbitals are Kohn–Sham ones at the supercell's one k-point, which misses the band edges, and count from that functional's own valence-band top with no correction for the cell's charge, so they aren't transition levels. The nearest atoms needn't all be bonded.", "host_band_edges_on_r²SCAN+rVV10's_structure_with_the_mean_potentials_aligned": {"r²SCAN+rVV10": {"valence_band_top_eV": 0.0, "conduction_band_bottom_eV": 1.1}, "HSE06": {"valence_band_top_eV": -0.16, "conduction_band_bottom_eV": 1.3}}, "host_static_permittivity_in_r²SCAN_principal_values": [17.0, 17.6, 21.9], "r²SCAN+rVV10": {"moments_and_shares": "within VASP's atomic spheres", "by_charge": {"+1": {"nearest_atoms_Å": {"Ge": [2.14, 2.95, 2.98], "Se": [3.12]}, "largest_move_of_a_host_atom_Å": 1.12, "the_cell's_moment_μB": 0, "highest_filled_orbital": {"eV": -0.17, "percent_on_the_guest": 0}, "lowest_empty_orbital": {"eV": 1.12, "percent_on_the_guest": 1}}, "-1": {"nearest_atoms_Å": {"Ge": [2.26, 3.1, 3.13], "Se": [3.13]}, "largest_move_of_a_host_atom_Å": 1.6, "the_cell's_moment_μB": 0, "highest_filled_orbital": {"eV": 0.03, "percent_on_the_guest": 1}, "lowest_empty_orbital": {"eV": 1.3, "percent_on_the_guest": 0}}}}, "HSE06": {"moments_and_shares": "Hirshfeld's and Voronoi's, in our DFT code", "by_charge": {"+1": {"nearest_atoms_Å": {"Ge": [2.13, 2.96, 2.98], "Se": [3.11]}, "largest_move_of_a_host_atom_Å": 1.1, "the_cell's_moment_μB": 0, "highest_filled_orbital": {"eV": -0.17, "percent_on_the_guest": 0}, "lowest_empty_orbital": {"eV": 1.55, "percent_on_the_guest": 1}}, "-1": {"nearest_atoms_Å": {"Ge": [2.25, 3.1, 3.15], "Se": [3.14]}, "largest_move_of_a_host_atom_Å": 1.59, "the_cell's_moment_μB": 0, "highest_filled_orbital": {"eV": 0.04, "percent_on_the_guest": 1}, "lowest_empty_orbital": {"eV": 1.67, "percent_on_the_guest": 0}}}}, "DD-RSH-CAM": {"moments_and_shares": "Hirshfeld's and Voronoi's, in our DFT code", "by_charge": {"+1": {"nearest_atoms_Å": {"Ge": [2.13, 2.96, 2.98], "Se": [3.12]}, "largest_move_of_a_host_atom_Å": 1.11, "the_cell's_moment_μB": 0, "highest_filled_orbital": {"eV": -0.15, "percent_on_the_guest": 0}, "lowest_empty_orbital": {"eV": 1.51, "percent_on_the_guest": 1}}, "-1": {"nearest_atoms_Å": {"Ge": [2.25, 3.1, 3.15], "Se": [3.14]}, "largest_move_of_a_host_atom_Å": 1.6, "the_cell's_moment_μB": 0, "highest_filled_orbital": {"eV": 0.03, "percent_on_the_guest": 1}, "lowest_empty_orbital": {"eV": 1.62, "percent_on_the_guest": 0}}}}}, "structure": {"host": {"relaxed_in": "r²SCAN+rVV10", "relaxed_by": "our DFT code", "cell": {"a": 5.879, "b": 5.879, "c": 11.485, "alpha": 101.76, "beta": 102.22, "gamma": 100.71}, "sites": [["Ge", "2i", 0.1277, 0.246, 0.1248], ["Ge", "2i", 0.2418, 0.616, 0.6208], ["Ge", "2i", 0.2437, 0.8702, 0.3798], ["Ge", "2i", 0.3627, 0.2547, 0.8678], ["Se", "2i", 0.2075, 0.697, 0.1512], ["Se", "2i", 0.2975, 0.8064, 0.8498], ["Se", "2i", 0.3033, 0.2989, 0.3545], ["S", "2i", 0.1889, 0.2112, 0.6502]], "starting_structure": "an ordered model of a disordered alloy, made by putting other elements into a structure from the Materials Project or the Crystallography Open Database and relaxing it with the learned potential PET-OMat"}, "defect_in_r²SCAN+rVV10": {"supercell_vectors_Å": [[-11.759, 0.017, -0.021], [3.539, -2.952, -10.849], [-3.71, -11.548, 0.007]], "the_16_nearest_atoms_from_the_guest_by_charge_Å": {"+1": [["Ge", -1.03, 0.97, 1.6], ["Ge", -0.96, -1.58, -2.29], ["Ge", 1.57, 1.36, -2.13], ["Se", 0.55, -2.9, 1.03], ["Se", 1.6, -1.19, -2.41], ["Se", 2.99, 0.1, 0.96], ["S", 0.02, 0.12, 3.38], ["Se", -3.24, 0.27, 1.17], ["Se", -1.84, 1.68, -2.4], ["Se", -0.71, 3.25, 1.13], ["Ge", -2.88, -2.27, 0.66], ["Ge", 1.85, 3.37, 0.68], ["Ge", 3.03, -2.46, 0.7], ["Ge", 0.06, -2.38, 3.49], ["Ge", 2.51, 0.53, 3.43], ["Se", -0.74, -4.12, -2.33]], "-1": [["Ge", -1.0, 0.97, 1.78], ["Ge", 1.61, 1.19, -2.36], ["Ge", -0.85, -1.71, -2.47], ["Se", 3.06, -0.1, 0.66], ["Se", 0.65, -3.05, 0.69], ["Se", -3.22, 0.17, 0.74], ["S", 0.42, -0.4, 3.27], ["Se", 1.68, -1.36, -2.64], ["Se", -0.72, 3.33, 0.56], ["Se", -1.74, 1.48, -2.65], ["Ge", -2.84, -2.31, 0.38], ["Ge", 1.8, 3.3, 0.34], ["Ge", 3.15, -2.62, 0.41], ["Ge", 2.69, 0.26, 3.15], ["Ge", 0.28, -2.75, 3.18], ["Se", -2.29, -2.76, 2.87]]}}}, "notes": {"on all the methods": ["Charges from +1 to −1 were calculated, in a supercell of 64 atoms whose images lie 11.8 Å apart. There, at one mean-value k-point, away from Γ, VASP relaxed 77 defect structures with PBEsol, and then, with r²SCAN+rVV10, the best at each charge that the defect held. A relaxation stops, often at its first step in the second functional, once it is predicted to gain under 4 meV more in the first or 8 meV in the second (16 after its first step), and that gain is counted. One that runs out of steps may have up to 50 meV left. The size correction (after Kumagai and Oba) uses a static permittivity of 17 to 22 by axis. Of the structures in PBEsol, 36 began from random places, at charges of +1, 0 and −1, and two of these came to no usable end. Where PBEsol left other forms near the best there, the lowest few were relaxed in r²SCAN+rVV10 too. That stage found no clearly lower state that is counted.", "Only its likeliest places and some random ones were calculated, so a lower one may have been missed.", "A guest that takes a host atom's site, and leaves that atom between the others, can count as this defect too, but the search often misses such forms. The values aren't compared with those of the two as separate defects, which may cost less.", "Only the nearest neighbours are listed, so longer bonds may be left out.", "Every value leaves out spin–orbit coupling, which in r²SCAN+rVV10 hardly changes the host's gap.", "The host was relaxed with its symmetry kept. On a coarser k-mesh that both codes took, VASP's gap with the supercell's PAW files differs from our DFT code's in HSE06 by −0.006 eV (−0.4%), and in DD-RSH-CAM by +0.026 eV (+1.8%).", "DD-RSH-CAM's share of exact exchange comes from the electronic permittivity in r²SCAN, and wasn't made self-consistent. Fitted to the screening in the random-phase approximation on r²SCAN's bands, its inverse range is 1.24 Å⁻¹.", "The search can still miss a lower structure. In 91 settled defects of a random sample, twelve further random starting structures at each charge that they held lowered the least energy at some Fermi level by over 0.1 eV in 11, in r²SCAN's first supercell. The median of those falls was 0.4 eV (17% of the gap), and the largest 1.9 eV. Counting unstable charges too, 27 of 424 states fell by over 0.1 eV. This record's values include no such further random structures.", "To scale any error here, 0.1 eV is 6.9% of this crystal's gap in HSE06. The tests and other runs of ours that the methods' notes cite mostly used earlier builds of the programs."], "on r²SCAN+rVV10": ["Aligned by the mean electrostatic potential, HSE06's valence-band top lies 0.16 eV below r²SCAN+rVV10's, and its conduction-band bottom 0.19 eV above r²SCAN+rVV10's, whose gap is 1.10 eV with the supercell's settings. Unless it is said below, a deep level stays put while those edges move, so its depth changes by that edge's shift.", "With r²SCAN+rVV10, VASP also relaxed the states that are stable or nearly so in a larger supercell, of 144 atoms whose images lie 15.6 Å apart, and corrected them likewise. That changed their energies by −0.03 eV at +1, −0.05 eV at 0 and −0.11 eV at −1. In that cell they and the perfect crystal were last relaxed with four k-points in place of one, which by itself changed their energies by up to 0.04 eV. The results include those changes, while the structures and the relaxation that follows a capture are the first cell's. Any other charge takes the change of the nearest one that was repeated. Counting from the valence-band top, the first cell alone gave (+1/−1) at 0.63 eV. A still larger cell might move the formation energy by up to as much again, either way.", "The level (+1/−1) takes more than one electron at once (negative U), and there the charge 0 lies 0.14 eV higher.", "At a charge of −1, it has 1 Ge at 2.26 Å, and one Ge atom has moved 1.6 Å away from it. At a charge of +1, it has 1 Ge at 2.14 Å, and one Ge atom has moved 1.1 Å away from it.", "These energies put the crystal 31 meV per atom above its competing phases of other formulas, so it is taken as level with them, which narrows the chemical potentials' range or fixes them. From its element at 0 K, whatever else that would form, it costs 1.44 eV less.", "At a charge of 0 the defect can capture an electron from the conduction-band bottom, which frees 1.01 eV. The atoms then move, by 4.1 amu^½ Å in mass-weighted distance, and give 0.42 eV to phonons, so the emission peaks at 0.59 eV. Of that relaxation, 0.04 eV is the correction for the cell's size, mostly for the ions' polarisation beyond it. The motion and its forces are only those within the cell. By the forces that set off that motion, the phonons' mean energy is 21 meV, and so the Huang–Rhys factor is 20. That makes the band 0.22 eV wide at half its height in the cold, and 0.35 eV at 300 K. The two states' parabolas cross 0.21 eV up, which is the classical barrier to capture without light. Any error in HSE06's gap passes into these energies. This capture is at the level (0/−1), 0.45 eV above the valence-band top and 1.01 eV below the conduction-band bottom. That isn't among the levels above, since the state at a charge of 0 misses being stable by 0.14 eV where it comes nearest. In that state, with one unpaired electron and 67% of the atoms' spin on one Ge, two Se and one S, it has 1 Ge at 2.21 Å, and one Ge atom has moved 1.4 Å away from it. Stiff modes rule the phonons' mean energy, so the Huang–Rhys factor is a lower bound. In our tests of an earlier version of this method in GaN, emission peaks were 0.15 to 0.9 eV too low, or 4 to 26% of its gap.", "Cl₂ is taken as no richer than at 1000 K and 1 bar, and all else is at 0 K.", "The supercell's shape and volume were held, and the strain around this Cl reaches its images, so the formation energies may be too high or too low.", "The chemical potentials rest on energies at 0 K in r²SCAN+rVV10, by our DFT code, of the elements, the host and any competing phases, each relaxed within its symmetry and searched for lower magnetic states in small cells. Those phases were picked from lists of known and predicted crystals by earlier calculations and learned potentials' estimates, so one may have been missed. Unmeasured cells that seem to be only the host with a little of the guest weren't counted.", "The potentials depend on a compound that is made of molecules, and is counted as a solid at 0 K. If it's a gas in a real growth, the defect's cost could differ by an eV or more."], "on HSE06": ["Our DFT code then relaxed the perfect cell and three of the defect's structures in HSE06, on the same lattice but without dispersion forces. The perfect cell's atoms moved by up to 0.02 Å, which gained 0.02 eV, and the defect's structures were given the same moves beforehand. The valence-band top and the gap of 1.47 eV are HSE06's by our DFT code for the crystal's own cell, whose atoms were relaxed likewise, but on a k-mesh and with its symmetry kept. That widened the gap by 0.01 eV.", "At each structure's end our DFT code searched for a lower electronic state, with the net spin free. The atoms were held in that search, so it can miss a state that is lower only once they have moved. For the states that count it found none more than 0.03 eV lower.", "With r²SCAN+rVV10, VASP also relaxed the states that are stable or nearly so in a larger supercell, of 144 atoms whose images lie 15.6 Å apart, and corrected them likewise. That changed their energies by −0.03 eV at +1, −0.05 eV at 0 and −0.11 eV at −1. In that cell they and the perfect crystal were last relaxed with four k-points in place of one, which by itself changed their energies by up to 0.04 eV. HSE06 wasn't run in that cell, and its energies at those charges are given the same changes. Any other charge takes the change of the nearest one that was repeated.", "As the Fermi level rises through the gap, the defect's charge goes from +1 to −1. (+1/−1) lies 0.66 eV above the valence-band top and 0.80 eV below the conduction-band bottom. It takes more than one electron at once (negative U), and there the charge 0 lies 0.20 eV higher.", "Counting from the valence-band top, the study from r²SCAN+rVV10's energies, in HSE06's gap of 1.46 eV on r²SCAN's structure, has (+1/−1) at 0.59 eV.", "At a charge of −1, it has 1 Ge at 2.25 Å, and one Ge atom has moved 1.6 Å away from it. At a charge of +1, it has 1 Ge at 2.13 Å, and one Ge atom has moved 1.1 Å away from it.", "The defect's own relaxation in HSE06 gained 0.03 eV at +1, 0.03 eV at 0 and 0.03 eV at −1.", "The following capture's numbers are only for information, and aren't settled, since one of its two states isn't counted as stable. At a charge of 0 the defect can capture an electron from the conduction-band bottom, which frees 1.00 eV. The atoms then move, by 4.4 amu^½ Å in mass-weighted distance, and give 0.48 eV to phonons, so the emission peaks at 0.52 eV. Of that relaxation, 0.05 eV is the correction for the cell's size, mostly for the ions' polarisation beyond it. The motion and its forces are only those within the cell. By the forces that set off that motion, the phonons' mean energy is 22 meV, and so the Huang–Rhys factor is 22. That makes the band 0.24 eV wide at half its height in the cold, and 0.38 eV at 300 K. The two states' parabolas cross 0.14 eV up, which is the classical barrier to capture without light. Any error in HSE06's gap passes into these energies. This capture is at the level (0/−1), 0.46 eV above the valence-band top and 1.00 eV below the conduction-band bottom. That isn't among the levels above, since the state at a charge of 0 misses being stable by 0.20 eV where it comes nearest. In that state, with one unpaired electron and 62% of the atoms' spin on one Ge, two Se and one S, it has 1 Ge at 2.19 Å, and one Ge atom has moved 1.4 Å away from it."], "on DD-RSH-CAM": ["Our DFT code then relaxed the perfect cell and three of the defect's structures in DD-RSH-CAM, on the same lattice but without dispersion forces. The perfect cell's atoms moved by up to 0.02 Å, which gained 0.01 eV, and the defect's structures were given the same moves beforehand. The valence-band top and the gap of 1.41 eV are DD-RSH-CAM's by our DFT code for the crystal's own cell, whose atoms were relaxed likewise, but on a k-mesh and with its symmetry kept. That hardly changed the gap. DD-RSH-CAM's share of exact exchange falls from 100% at short range to 8% at long range, which is the inverse of the crystal's electronic permittivity, and is half way between at 0.4 Å.", "At each structure's end our DFT code searched for a lower electronic state, with the net spin free. The atoms were held in that search, so it can miss a state that is lower only once they have moved. For the states that count it found none more than 0.03 eV lower.", "With r²SCAN+rVV10, VASP also relaxed the states that are stable or nearly so in a larger supercell, of 144 atoms whose images lie 15.6 Å apart, and corrected them likewise. That changed their energies by −0.03 eV at +1, −0.05 eV at 0 and −0.11 eV at −1. In that cell they and the perfect crystal were last relaxed with four k-points in place of one, which by itself changed their energies by up to 0.04 eV. DD-RSH-CAM wasn't run in that cell, and its energies at those charges are given the same changes. Any other charge takes the change of the nearest one that was repeated.", "As the Fermi level rises through the gap, the defect's charge goes from +1 to −1. (+1/−1) lies 0.66 eV above the valence-band top and 0.76 eV below the conduction-band bottom. It takes more than one electron at once (negative U), and there the charge 0 lies 0.19 eV higher.", "Counting from the valence-band top, the study from r²SCAN+rVV10's energies, in HSE06's gap of 1.5 eV, has (+1/−1) at 0.59 eV. That puts (+1/−1) 0.86 eV below HSE06's conduction-band bottom.", "At a charge of −1, it has 1 Ge at 2.25 Å, and one Ge atom has moved 1.6 Å away from it. At a charge of +1, it has 1 Ge at 2.13 Å, and one Ge atom has moved 1.1 Å away from it.", "The defect's own relaxation in DD-RSH-CAM gained 0.03 eV at +1, 0.02 eV at 0 and 0.02 eV at −1.", "The following capture's numbers are only for information, and aren't settled, since one of its two states isn't counted as stable. At a charge of 0 the defect can capture an electron from the conduction-band bottom, which frees 0.95 eV. The atoms then move, by 4.3 amu^½ Å in mass-weighted distance, and give 0.45 eV to phonons, so the emission peaks at 0.50 eV. Of that relaxation, 0.04 eV is the correction for the cell's size, mostly for the ions' polarisation beyond it. The motion and its forces are only those within the cell. By the forces that set off that motion, the phonons' mean energy is 21 meV, and so the Huang–Rhys factor is 21. That makes the band 0.23 eV wide at half its height in the cold, and 0.37 eV at 300 K. The two states' parabolas cross 0.14 eV up, which is the classical barrier to capture without light. Any error in DD-RSH-CAM's gap passes into these energies. This capture is at the level (0/−1), 0.46 eV above the valence-band top and 0.95 eV below the conduction-band bottom. That isn't among the levels above, since the state at a charge of 0 misses being stable by 0.19 eV where it comes nearest. In that state, with one unpaired electron and 60% of the atoms' spin on one Ge, two Se and one S, it has 1 Ge at 2.20 Å, and one Ge atom has moved 1.4 Å away from it."]}, "run_times": ["HSE06 single point, with a search for lower states, in our DFT code, 2 runs (64 to 65 atoms): 600 to 1,267 s each on 8 vCPUs (Intel Xeon).", "HSE06 relaxation, with a search for lower states, in our DFT code, 4 runs (64 to 65 atoms): 297 to 1,755 s each on 8 vCPUs (AMD EPYC, Intel Xeon).", "HSE06 band edges of the host in our DFT code, 2 runs (16 atoms): 51 to 62 s each on 16 vCPUs (AMD EPYC, Intel Xeon).", "HSE06 relaxation of the host's own cell in our DFT code (16 atoms): 236 s on 8 vCPUs (Intel Xeon).", "DD-RSH-CAM single point, with a search for lower states, in our DFT code, 2 runs (64 to 65 atoms): 638 to 683 s each on 8 vCPUs (AMD EPYC, Intel Xeon).", "DD-RSH-CAM relaxation, with a search for lower states, in our DFT code, 4 runs (64 to 65 atoms): 427 to 3,246 s each on 8 vCPUs (AMD EPYC).", "DD-RSH-CAM band edges of the host in our DFT code, 2 runs (16 atoms): 79 to 171 s each on 16 vCPUs (AMD EPYC, Intel Xeon).", "DD-RSH-CAM relaxation of the host's own cell in our DFT code (16 atoms): 495 s on 8 vCPUs (Intel Xeon).", "HSE06 single point of a reference in our DFT code (2 atoms): 5 s on 8 vCPUs (AMD EPYC).", "r²SCAN+rVV10 single point, with a search for lower states, in our DFT code, 3 runs (64 to 65 atoms): 104 to 227 s each on 8 vCPUs (Intel Xeon).", "r²SCAN+rVV10 single point of a reference in our DFT code (2 atoms): 4 s on 8 vCPUs (AMD EPYC).", "G₀W₀ of the host in our DFT code (16 atoms): 109 s on 16 vCPUs (Intel Xeon).", "G₀W₀ of a doped supercell in our DFT code, 2 runs (65 atoms): 134 to 194 s each on 16 vCPUs (Intel Xeon)."]}